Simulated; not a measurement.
{"formula": "C4H12CaO10", "space_group": "P-1", "property": "point defect", "of": {"defect": "O vacancy", "site": ["O", "2i", 0.2978, 0.1417, 0.4013]}, "method": {"name": "DD-RSH-CAM supercell at one k-point, with the atoms held where r²SCAN+rVV10 left them after a search in PBEsol, and corrected for its size", "program": "VASP 6.6.1, with our DFT code for the band gap and the permittivities, and pydefect 0.10.1 for the correction", "known_error": "Seven anion vacancies' levels were 0.2 eV from measured ones on average."}, "notes": ["Charges from +2 to −2 were calculated, in a supercell of 108 atoms whose images lie 8.5 Å apart. There, at one mean-value k-point, away from Γ, VASP relaxed 15 defect structures with PBEsol, and then, with r²SCAN+rVV10, the best at each charge that the defect held. A relaxation stops, often at its first step in the second functional, once it is predicted to gain under 4 meV more in the first or 8 meV in the second, and that gain is counted. One that runs out of steps may have up to 50 meV left. The size correction (after Kumagai and Oba) uses a static permittivity of 4.1 to 4.8 by axis. Of three sites it is on the one that is lowest at a charge of 0, by 0.25 and 1.70 eV in PBEsol. Its other charges were started only there, and on another site its levels may differ. Of the ten sites that O has, only three were calculated.", "In our tests on nine oxides of Zn, Cd or main-group metals, DD-RSH-CAM's gap was always wider than the measured one, by 0.7 eV on average. So this gap may be too wide, and levels may lie nearer one edge or both than is given.", "The remaining notes are on the crystal's structure and ground state.", "The gap in r²SCAN+rVV10 is typically 20 to 30% too narrow, by our tests."], "caution": "Some of these results are doubtful; see the notes after them.", "structure": {"cell": {"a": 6.097, "b": 8.205, "c": 10.229, "alpha": 94.67, "beta": 105.09, "gamma": 108.43}, "sites": [["Ca", "2i", 0.1491, 0.3026, 0.2263], ["H", "2i", 0.0217, 0.2542, 0.7937], ["H", "2i", 0.1827, 0.5112, 0.9313], ["H", "2i", 0.1804, 0.9419, 0.045], ["H", "2i", 0.2122, 0.8629, 0.6338], ["H", "2i", 0.2542, 0.7834, 0.0328], ["H", "2i", 0.2306, 0.0195, 0.4097], ["H", "2i", 0.2825, 1.008, 0.7668], ["H", "2i", 0.2636, 0.2613, 0.6283], ["H", "2i", 0.3315, 0.5265, 0.5684], ["H", "2i", 0.3881, 0.1937, 0.0352], ["H", "2i", 0.4726, 0.1715, 0.4435], ["H", "2i", 0.5122, 0.1589, 0.178], ["C", "2i", 0.0778, 0.369, 0.746], ["C", "2i", 0.1222, 0.6522, 0.3856], ["C", "2i", 0.3108, 0.3745, 0.7087], ["C", "2i", 0.488, 0.3566, 0.837], ["O", "2i", 0.1113, 0.8168, 0.004], ["O", "2i", 0.1185, 0.5232, 0.8348], ["O", "2i", 0.1834, 0.5222, 0.4091], ["O", "2i", 0.2168, 0.8818, 0.7303], ["O", "2i", 0.2129, 0.7997, 0.4636], ["O", "2i", 0.2978, 0.1417, 0.4013], ["O", "2i", 0.3272, 0.5137, 0.1003], ["O", "2i", 0.3541, 0.152, 0.1175], ["O", "2i", 0.416, 0.5319, 0.6668], ["O", "2i", 0.4336, 0.2099, 0.8752]], "relaxed_in": "r²SCAN+rVV10", "starting_structure": "a measured one from the Crystallography Open Database"}, "values": {"host_band_gap_eV": 9.27, "stable_charges": [0], "transition_levels": []}, "ground_state": {"method": "r²SCAN+rVV10", "program": "our DFT code", "energy_above_hull_meV_per_atom": 71, "magnetic_order": "none"}, "notes_on_the_results": {"notes": ["VASP then ran DD-RSH-CAM on one of the defect's structures and on the perfect cell, with the atoms held. Those are the states that were stable in r²SCAN or might become so, and the hybrid hasn't tested any other charge. The valence-band top is the perfect cell's highest level, moved by r²SCAN's step from its k-point to the true top, and the gap of 9.3 eV is DD-RSH-CAM's by our DFT code. DD-RSH-CAM's share of exact exchange falls from 100% at short range to 41% at long range, which is the inverse of the crystal's electronic permittivity, and is half way between at 0.3 Å.", "The defect is neutral at every Fermi level, with no level found in the gap. No positive state was found to be stable in the gap. No negative state was found to be stable in the gap.", "Counting from the valence-band top, the study from r²SCAN+rVV10's energies, in HSE06's gap of 6.1 eV, has no level in the gap.", "At a charge of 0, its 2 nearest H (at first 0.98 Å away) move about 0.6 Å inwards, and two H have formed a bond of 0.75 Å.", "At a charge of 0, DD-RSH-CAM leaves a force of 0.8 eV/Å, net of any in the perfect cell, on an atom, so that state might gain up to some tenths of an eV by relaxing.", "The remaining notes are on the crystal's structure and ground state.", "Its volume ends 5% smaller than in the measured structure from which it began. The calculation leaves out thermal and zero-point expansion."]}, "run_times": {"this_property": ["Our DFT code, r²SCAN DFPT permittivity and Born charges with their ground state (54 atoms, 24 k-points, further k-points of its own for the field's response): 29 s on 16 vCPUs (Intel Xeon).", "Our DFT code, RPA@r²SCAN dielectric matrix at one q-point with its ground state (54 atoms, 2 k-points, 1,924 empty bands, 150 eV screening cutoff): 80 s on 16 vCPUs (AMD EPYC).", "Our DFT code, DD-RSH-CAM single point (54 atoms, 12 k-points): 2.2 min on 16 vCPUs (Intel Xeon).", "Our DFT code, DD-RSH-CAM's screened stand-in single point with band energies (54 atoms, 12 k-points, bands at 2 k-points): 2.2 min on 16 vCPUs (AMD EPYC).", "Our DFT code, r²SCAN single point, 2 runs (54 atoms): 11 s (24 k-points) and 20 s (90 k-points) on 16 vCPUs (AMD EPYC).", "Our DFT code, r²SCAN single point with band energies, 3 runs (54 atoms, 24 k-points): from 12 s (bands at 15 k-points) to 31 s (bands at 114 k-points) on 16 vCPUs (AMD EPYC), summing to 57 s.", "Our DFT code, HSE06 single point with band energies (54 atoms, 12 k-points, bands at 2 k-points): 2.6 min on 16 vCPUs (AMD EPYC).", "Our DFT code, r²SCAN single point with band energies (54 atoms, 60 k-points, bands at 4 k-points): 13 s on 16 vCPUs (AMD EPYC).", "Our DFT code, r²SCAN DFPT Γ-point phonons, permittivity and Born charges with their ground state (54 atoms, 24 k-points, further k-points of its own for the field's response): 2.2 min on 16 vCPUs (AMD EPYC).", "pydefect, finite-size charge corrections, 10 runs: 2 to 3 s each on 4 vCPUs, summing to 23 s.", "Its runs, timed or not, include those on the perfect crystal, and the semilocal search for the defect's structures."]}}